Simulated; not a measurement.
{"formula": "La4AuZn3", "space_group": "P4/mmm", "property": "optical response and colour of a metal", "method": {"name": "r²SCAN", "program": "dft", "known_error": "In our tests on 21 metals, its reflectance near 633 nm missed the measured one by 4 percentage points in the median, but by 19 to 28 in copper, TiN and AuAl₂, and in an earlier test by 38 in VN."}, "notes": ["The spectrum is that of independent particles, without local fields or spin–orbit coupling. The free electrons' damping isn't calculated, but taken as 0.1 eV. The transitions between bands are smeared by 0.1 eV, and their lifetimes, which would smooth peaks and dips, are left out.", "A reflectance is a flat surface's at normal incidence, and the colour is that of its mirror reflection in daylight. They and ε are means over polarisations. The film is free-standing and has that mean ε, and the sunlight is AM1.5G. The sphere is far smaller than the wavelength, and a value for a range is a mean over photon energy. The dip is the lowest clear local minimum from 390 to 750 nm, and its place is only rough.", "r²SCAN misplaces the f levels of La, so the transitions from or to them are unreliable.", "The lowest plasmon is taken as the first energy at which ε₁ rises through zero with an ε₂ under 2, or under 5 if that zero is sharp. The strongest peak of energy loss can lie far higher. Over 8 eV ε₁ often grazes zero, so the plasmon can be many eV wide, and another zero could have counted. Its energy hasn't been tested against measurement."], "structure": {"cell": {"a": 3.768, "c": 14.949}, "sites": [["La", "2g", 0, 0, 0.1255], ["La", "2g", 0, 0, 0.375], ["Au", "1c", 0.5, 0.5, 0], ["Zn", "1d", 0.5, 0.5, 0.5], ["Zn", "2h", 0.5, 0.5, 0.2535]], "relaxed_in": "r²SCAN", "starting_structure": "a calculated one from the Alexandria database"}, "values": {"unscreened_plasma_energy_of_free_electrons_eV": 3.87, "least_unscreened_plasma_energy_over_polarisations_eV": 2.95, "polarisation_of_plasmon_and_onset": "across c", "lowest_plasmon_eV": 11.76, "interband_onset_eV": null, "reflectance_percent": {"450 nm": 62, "550 nm": 62, "633 nm": 60, "650 nm": 60}, "permittivity_at_633_nm": {"ε1": -5.6, "ε2": 20}, "dip_in_reflectance": {"wavelength_nm": 600, "reflectance_percent": 59}, "interband_ε2": {"0.5 eV": 63, "0.75 eV": 38, "1 eV": 33, "1.25 eV": 30, "1.5 eV": 25, "2 eV": 19, "3 eV": 7.0, "5 eV": 7.8}, "plasmonic_quality_−ε1/ε2_at_633_nm": 0.28, "colour_CIELAB": {"L*": 83, "a*": -5, "b*": 0, "C*": 5}, "sunlight_absorbed_by_an_opaque_piece_percent": 37, "daylight_through_a_10_nm_film_percent": 23, "width_of_hyperbolic_range_eV": 0.0, "absorption_of_a_small_sphere_in_water_um2_per_um3": {"400 to 700 nm": 22, "700 to 1350 nm": 5.2}, "mean_interband_ε2_from_800_to_2500_nm": 35}, "ground_state": {"method": "r²SCAN", "program": "dft", "energy_above_hull_meV_per_atom": 11, "magnetic_order": "none"}, "notes_on_the_results": {"notes": ["The free electrons' plasma energy is 3.87 eV (4.3 across c and 2.9 along c). The plasmon is given for light polarised across c, where the crystal conducts best. That polarisation's ε₁ first rises through zero at 4.14 eV, but with an ε₂ of 6.3 that is too damped to count as a plasmon. The lowest zero that is sharp, or has little loss, is the plasmon at 11.76 eV.", "Up to 8 eV, the mean ε₂ of the transitions between bands has a local peak of 8.2 at 4.9 eV. For light polarised across c, the ε₂ of the transitions between bands is already over 1 at 0.3 eV, the lowest energy that is looked at, so no onset is given. A clear window, in which it stays under 1 just above the plasmon, is looked for only where the plasmon lies under 5 eV.", "At 633 nm, depending on the polarisation, it reflects 59% across c and 62% along c, a contrast of 4 points by the unrounded values.", "The absorption of a small sphere of it in water has no strong, clear peak between 0.5 and 5 eV, but rises to 66 μm² per μm³ by 5 eV. The sphere's plasmon needs ε₁ near −3.5 and a small ε₂.", "From 4.39 eV to 4.60 eV, ε₁ is negative for one polarisation and positive for another, and that is the widest of several such stretches. But to count as hyperbolic it has to be larger in size than ε₂ in both, and no such range is 0.05 eV wide. Within that stretch it comes nearest at 4.44 eV, where ε is 0.24 + 6.8i across c and −0.25 + 7.1i along c."]}, "run_times": {"this_property": ["r²SCAN single point with independent-particle optics (8 atoms, 256 k-points, 128-point k-mesh for the optics, 161 bands, k·p interpolation between the k-points): 96 s on 4 vCPUs (AMD EPYC)."]}}